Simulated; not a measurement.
{"material": "amorphous Si₀.₇Ti₀.₃O₂ on SiGe₃", "family": "amorphous insulators on silicon, germanium and other cubic channels", "design": {"channel": "SiGe3", "host": "Si", "guest": "Ti", "share": 0.3, "nitrogen": 0}, "what": "one periodic stack of amorphous Si₀.₇Ti₀.₃O₂ and SiGe₃(001), with two interfaces", "formula": "Ti13Ge64O104Si55", "method": "A stack is periodic, with two abrupt interfaces on SiGe₃(001), and has no native oxide, interlayer, hydrogen or fixed charge. The insulator has just enough extra anions to take the electrons of the faces' cut bonds. The channel is an unstrained, ordered cell of eight atoms, and not a random alloy. The insulator was melted and quenched between the faces by the learned potential PET-MAD, with every mass set to 25 u, under restraints that keep the channel whole, its back bonds free of anions, the anions apart and the film unpolarised. Then r²SCAN relaxed it for up to about eight steps at one k-point, with the channel's inner planes held, and lined up the two sides by the potentials at their atoms. The insulator's edges are medians over 6 cells of the glass alone, which PET-MAD quenched and r²SCAN relaxed. They are from PBE0 with 1/ε∞ of exact exchange, in one snapshot of PET-MAD's zero-point and 300 K vibrations. The channel's edges are HSE06's at r²SCAN's lattice, with the valence edge raised as spin–orbit coupling raises r²SCAN's. The code is our DFT code, but for the channel's lattice and spin–orbit shift and the glass's ε∞, which are VASP's.", "check_against_measurements": {"summary": "This method failed its check, against internal photoemission from one group on 12 channels and photoemission from seven groups on silicon. Between channels, a change in the insulator's conduction edge over the channel's valence edge was 0.68 eV off (root mean square), where 0.5 was allowed and predicting no change gives 0.70. A change of insulator was 0.69 eV off for electrons, against 0.64, and 0.87 for holes, against 0.92. Without silica, both were about twice as far off as predicting no change. Against internal photoemission, the conduction edges of insulators other than silica lay 0.5 eV too low on silicon, on average, and 0.5 eV too high on germanium. Barriers for holes were 0.7 eV too high on average, and Al₂O₃'s and HfO₂'s on silicon 0.9 to 2.3 eV too high. Nine of the alloy channels weren't compared, SiGe among them. The channel's gap, which the barrier for electrons subtracts, is unchecked, as are the density, the permittivity and the bonds.", "properties": {}}, "caveats": ["The potential feels no long-range field, and it sets where the ions near the interface end up, and so the interface's dipole. Melting eight pairs again in r²SCAN moved their mean barriers by up to 0.7 eV, and the standard errors leave that out.", "A stack has a gap if r²SCAN gives it over 0.3 eV at its one k-point. The others are averaged in, and the mean is unsound if they are the majority.", "By our own rule, a cell is partly crystallised if its cations' strongest Bragg peak is over half a perfect crystal's. Glassy ones have 0.15 to 0.4 of it, and some lie between.", "The hybrid's gaps of these glasses can miss those of real films by about 2 eV either way. Silica's is 9.9 eV against a measured 8.9 (Afanas'ev and Stesmans, 2000)."], "this_stack": {"electron_barrier_ev": 1.442, "hole_barrier_ev": 4.953, "r2scan_gap_at_one_k_point_ev": 1.05}, "mean_of_all_stacks": {"electron_barrier_ev": 1.945, "hole_barrier_ev": 4.45, "percent_with_a_gap": 100.0}, "partly_crystallised": false, "strongest_bragg_peak_of_the_cations": 0.198, "mean_atom_of_the_channel_faces": {"bonds_to_insulator_anions": 2.062, "bonds_to_insulator_cations": 0.062, "bonds_along_the_face": 0.0, "share_with_under_four_bonds": 0.0}, "largest_force_left_ev_angstrom": 0.064, "quench_ps": 13.8, "structure_from_learned_potential": {"lattice_angstrom": [[11.229, 0.0, 0.0], [0.0, 11.229, 0.0], [0.0, 0.0, 32.317]], "sites_fractional": [["Ge", 0.0284, 0.0139, 0.4242], ["Ge", 0.2426, 0.2161, 0.4286], ["Ge", 0.0146, 0.5026, 0.4292], ["Ge", 0.2332, 0.7257, 0.4272], ["Ge", 0.5332, 0.0237, 0.4349], ["Ge", 0.7531, 0.2406, 0.4266], ["Ge", 0.5307, 0.514, 0.4361], ["Ge", 0.7359, 0.7319, 0.4362], ["Ge", 0.3833, 0.1108, 0.3875], ["Ge", 0.3854, 0.6153, 0.3911], ["Ge", 0.8807, 0.1188, 0.385], ["Ge", 0.8692, 0.6192, 0.3906], ["Si", 0.1366, 0.3686, 0.3897], ["Si", 0.1364, 0.8729, 0.385], ["Si", 0.635, 0.3822, 0.389], ["Si", 0.6322, 0.874, 0.3925], ["Si", 0.2532, 0.9983, 0.345], ["Si", 0.2532, 0.4981, 0.3481], ["Si", 0.7481, 0.9954, 0.3471], ["Si", 0.75, 0.5015, 0.3462], ["Ge", 0.0051, 0.2535, 0.3466], ["Ge", 0.9978, 0.7493, 0.348], ["Ge", 0.5036, 0.2543, 0.3485], ["Ge", 0.5029, 0.7532, 0.3493], ["Ge", 0.1264, 0.1236, 0.304], ["Ge", 0.3736, 0.3764, 0.304], ["Ge", 0.1264, 0.6236, 0.304], ["Ge", 0.3736, 0.8764, 0.304], ["Ge", 0.6264, 0.1236, 0.304], ["Ge", 0.8736, 0.3764, 0.304], ["Ge", 0.6264, 0.6236, 0.304], ["Ge", 0.8736, 0.8764, 0.304], ["Ge", 0.0014, 0.9986, 0.2596], ["Ge", 0.2486, 0.2514, 0.2596], ["Ge", 0.0014, 0.4986, 0.2596], ["Ge", 0.2486, 0.7514, 0.2596], ["Ge", 0.5014, 0.9986, 0.2596], ["Ge", 0.7486, 0.2514, 0.2596], ["Ge", 0.5014, 0.4986, 0.2596], ["Ge", 0.7486, 0.7514, 0.2596], ["Ge", 0.3736, 0.1236, 0.2162], ["Ge", 0.3736, 0.6236, 0.2162], ["Ge", 0.8736, 0.1236, 0.2162], ["Ge", 0.8736, 0.6236, 0.2162], ["Si", 0.1264, 0.3764, 0.2162], ["Si", 0.1264, 0.8764, 0.2162], ["Si", 0.6264, 0.3764, 0.2162], ["Si", 0.6264, 0.8764, 0.2162], ["Si", 0.2486, 0.9986, 0.1737], ["Si", 0.2486, 0.4986, 0.1737], ["Si", 0.7486, 0.9986, 0.1737], ["Si", 0.7486, 0.4986, 0.1737], ["Ge", 0.0014, 0.2514, 0.1737], ["Ge", 0.0014, 0.7514, 0.1737], ["Ge", 0.5014, 0.2514, 0.1737], ["Ge", 0.5014, 0.7514, 0.1737], ["Ge", 0.1264, 0.1236, 0.1303], ["Ge", 0.3736, 0.3764, 0.1303], ["Ge", 0.1264, 0.6236, 0.1303], ["Ge", 0.3736, 0.8764, 0.1303], ["Ge", 0.6264, 0.1236, 0.1303], ["Ge", 0.8736, 0.3764, 0.1303], ["Ge", 0.6264, 0.6236, 0.1303], ["Ge", 0.8736, 0.8764, 0.1303], ["Ge", 0.0016, 0.9994, 0.0837], ["Ge", 0.2442, 0.2557, 0.0857], ["Ge", 0.9981, 0.5075, 0.0857], ["Ge", 0.2491, 0.7503, 0.0834], ["Ge", 0.4997, 0.0019, 0.0852], ["Ge", 0.749, 0.2484, 0.0851], ["Ge", 0.4992, 0.5046, 0.0837], ["Ge", 0.7433, 0.7558, 0.0843], ["Ge", 0.3666, 0.126, 0.044], ["Ge", 0.3726, 0.6263, 0.0364], ["Ge", 0.8702, 0.1189, 0.039], ["Ge", 0.8642, 0.6265, 0.0415], ["Si", 0.1323, 0.3943, 0.0434], ["Si", 0.1293, 0.8804, 0.0399], ["Si", 0.6231, 0.3747, 0.0433], ["Si", 0.6282, 0.8871, 0.0397], ["Si", 0.2698, 0.9908, 0.9985], ["Si", 0.2761, 0.475, 0.9936], ["Si", 0.7108, 0.0381, 0.9945], ["Si", 0.7673, 0.4716, 0.0022], ["Ge", 0.9837, 0.2825, 0.0068], ["Ge", 0.9892, 0.7598, 0.9999], ["Ge", 0.4921, 0.2504, 0.0008], ["Ge", 0.4815, 0.7869, 0.9967], ["O", 0.5254, 0.1978, 0.7895], ["O", 0.1453, 0.3307, 0.51], ["Si", 0.8043, 0.5147, 0.7158], ["Si", 0.2392, 0.9245, 0.5681], ["Si", 0.5756, 0.5504, 0.5998], ["O", 0.6275, 0.6285, 0.455], ["O", 0.847, 0.2558, 0.5812], ["Si", 0.5541, 0.4889, 0.6893], ["O", 0.781, 0.4474, 0.5339], ["Si", 0.9655, 0.6726, 0.6545], ["O", 0.4325, 0.9198, 0.8837], ["O", 0.5335, 0.6063, 0.717], ["O", 0.247, 0.7516, 0.4805], ["Si", 0.1528, 0.713, 0.5168], ["O", 0.1294, 0.7045, 0.7535], ["O", 0.8729, 0.3823, 0.9872], ["O", 0.9243, 0.5236, 0.8338], ["O", 0.1633, 0.6238, 0.8703], ["Si", 0.1061, 0.2532, 0.6731], ["O", 0.8838, 0.5853, 0.6826], ["Si", 0.0492, 0.8161, 0.7696], ["O", 0.3703, 0.8968, 0.984], ["Si", 0.1172, 0.9839, 0.8066], ["O", 0.6264, 0.1492, 0.4313], ["Si", 0.4523, 0.7847, 0.904], ["O", 0.9243, 0.849, 0.9572], ["O", 0.9029, 0.6998, 0.8902], ["O", 0.7167, 0.2837, 0.9053], ["O", 0.102, 0.6608, 0.6733], ["O", 0.4103, 0.6591, 0.7838], ["O", 0.4773, 0.9164, 0.645], ["Ti", 0.4444, 0.3197, 0.8124], ["O", 0.5383, 0.4535, 0.8105], ["O", 0.0938, 0.145, 0.8842], ["O", 0.2968, 0.982, 0.6903], ["O", 0.9197, 0.28, 0.8463], ["O", 0.3485, 0.2707, 0.5522], ["O", 0.6451, 0.8851, 0.5481], ["Si", 0.4317, 0.3001, 0.9099], ["O", 0.5171, 0.4678, 0.5644], ["Si", 0.9231, 0.8525, 0.5005], ["O", 0.1589, 0.5705, 0.5269], ["O", 0.5651, 0.6891, 0.5864], ["O", 0.03, 0.3159, 0.6357], ["Si", 0.6671, 0.9463, 0.7339], ["O", 0.6345, 0.0806, 0.8522], ["O", 0.972, 0.9522, 0.469], ["Si", 0.2337, 0.0348, 0.649], ["O", 0.5318, 0.9725, 0.7187], ["O", 0.6916, 0.4519, 0.6935], ["Ti", 0.7592, 0.2911, 0.5287], ["O", 0.1834, 0.9407, 0.6149], ["O", 0.7868, 0.7124, 0.8211], ["O", 0.2852, 0.3092, 0.9125], ["O", 0.5045, 0.6947, 0.8681], ["Si", 0.0184, 0.3785, 0.7452], ["O", 0.6817, 0.814, 0.7534], ["O", 0.9241, 0.8109, 0.6598], ["O", 0.2473, 0.018, 0.8261], ["O", 0.1201, 0.1268, 0.4449], ["O", 0.4659, 0.4384, 0.4782], ["Si", 0.2129, 0.7547, 0.8806], ["O", 0.0937, 0.4018, 0.8738], ["O", 0.0425, 0.1724, 0.568], ["O", 0.598, 0.2568, 0.5247], ["O", 0.7643, 0.6034, 0.7515], ["O", 0.3921, 0.7884, 0.7117], ["Si", 0.1535, 0.6138, 0.7165], ["O", 0.3729, 0.3714, 0.9894], ["O", 0.3432, 0.101, 0.6244], ["Si", 0.8359, 0.6201, 0.8561], ["O", 0.1114, 0.9443, 0.7565], ["O", 0.0455, 0.6694, 0.9574], ["Ti", 0.3104, 0.3932, 0.7208], ["Si", 0.9859, 0.2935, 0.5886], ["O", 0.2998, 0.5806, 0.7162], ["Si", 0.9911, 0.7632, 0.923], ["Si", 0.4254, 0.9161, 0.6922], ["Ti", 0.8983, 0.0675, 0.5707], ["O", 0.2232, 0.0636, 0.958], ["O", 0.0022, 0.4219, 0.5632], ["O", 0.3199, 0.3363, 0.7711], ["Si", 0.8154, 0.9039, 0.6512], ["O", 0.7193, 0.83, 0.6237], ["O", 0.2312, 0.5135, 0.9478], ["Ti", 0.1705, 0.1925, 0.9294], ["O", 0.9576, 0.6231, 0.608], ["Si", 0.9741, 0.1487, 0.8564], ["Ti", 0.4548, 0.5801, 0.8316], ["Ti", 0.7219, 0.1211, 0.8976], ["Ti", 0.4703, 0.3573, 0.528], ["O", 0.0154, 0.7414, 0.5039], ["Si", 0.6774, 0.7783, 0.5793], ["O", 0.0411, 0.2608, 0.7176], ["O", 0.9863, 0.4803, 0.4823], ["O", 0.8115, 0.2765, 0.4753], ["O", 0.3193, 0.2102, 0.4764], ["O", 0.4442, 0.248, 0.8628], ["Ti", 0.2323, 0.1955, 0.5247], ["O", 0.1128, 0.4767, 0.7251], ["O", 0.6813, 0.036, 0.7727], ["O", 0.1159, 0.6225, 0.4264], ["O", 0.768, 0.0984, 0.5343], ["O", 0.4675, 0.9714, 0.8072], ["O", 0.5114, 0.5208, 0.6429], ["Ti", 0.8378, 0.5575, 0.5741], ["O", 0.6181, 0.1399, 0.0058], ["O", 0.5353, 0.7743, 0.9444], ["Si", 0.362, 0.9323, 0.8393], ["O", 0.1015, 0.8303, 0.8992], ["O", 0.4628, 0.387, 0.705], ["O", 0.9137, 0.7882, 0.756], ["O", 0.8825, 0.4124, 0.7374], ["O", 0.3386, 0.4796, 0.8492], ["O", 0.5501, 0.0794, 0.586], ["O", 0.0559, 0.3739, 0.7925], ["O", 0.0594, 0.8504, 0.8187], ["O", 0.7999, 0.8036, 0.4796], ["O", 0.5047, 0.4273, 0.9087], ["O", 0.7014, 0.5128, 0.9598], ["O", 0.7567, 0.9558, 0.6938], ["Ti", 0.6131, 0.0377, 0.5358], ["O", 0.236, 0.315, 0.6788], ["O", 0.3838, 0.9228, 0.5721], ["Si", 0.9958, 0.3995, 0.8376], ["O", 0.8672, 0.0793, 0.8787], ["O", 0.3178, 0.7396, 0.915], ["Si", 0.577, 0.0707, 0.8065], ["O", 0.2862, 0.8057, 0.8397], ["O", 0.0205, 0.0879, 0.8136], ["O", 0.7808, 0.6984, 0.5564], ["O", 0.1904, 0.7948, 0.555], ["O", 0.7171, 0.5234, 0.608], ["Si", 0.7871, 0.7317, 0.7718], ["Si", 0.4148, 0.6656, 0.7348], ["O", 0.4884, 0.2161, 0.945], ["O", 0.2118, 0.033, 0.5362], ["O", 0.8614, 0.0145, 0.6218], ["O", 0.7276, 0.5402, 0.8739], ["Si", 0.4437, 0.007, 0.6075], ["O", 0.9209, 0.9247, 0.5445], ["O", 0.7193, 0.0283, 0.9444], ["Ti", 0.2199, 0.4844, 0.8919], ["Ti", 0.6671, 0.4374, 0.9116], ["Si", 0.0779, 0.4518, 0.5202], ["O", 0.1224, 0.1164, 0.6609], ["O", 0.5242, 0.0131, 0.4889], ["O", 0.0554, 0.2546, 0.9586]]}, "structure_after_r2scan": {"lattice_angstrom": [[11.229, 0.0, 0.0], [0.0, 11.229, 0.0], [0.0, 0.0, 32.317]], "sites_fractional": [["Ge", 0.0343, 0.0216, 0.4305], ["Ge", 0.2467, 0.2237, 0.4298], ["Ge", 0.014, 0.5043, 0.4304], ["Ge", 0.2334, 0.7225, 0.4306], ["Ge", 0.5302, 0.021, 0.4349], ["Ge", 0.7489, 0.2343, 0.4288], ["Ge", 0.5311, 0.5159, 0.4361], ["Ge", 0.7317, 0.7323, 0.437], ["Ge", 0.3818, 0.1122, 0.3885], ["Ge", 0.3851, 0.6184, 0.3919], ["Ge", 0.8853, 0.1197, 0.388], ["Ge", 0.8702, 0.6219, 0.3923], ["Si", 0.1331, 0.3702, 0.3907], ["Si", 0.1349, 0.8743, 0.3901], ["Si", 0.6371, 0.3811, 0.3909], ["Si", 0.6321, 0.8745, 0.3928], ["Si", 0.2513, 0.9962, 0.3463], ["Si", 0.2528, 0.4987, 0.3484], ["Si", 0.7515, 0.9967, 0.3479], ["Si", 0.7513, 0.5013, 0.3469], ["Ge", 0.0053, 0.2531, 0.3466], ["Ge", 0.9998, 0.752, 0.349], ["Ge", 0.505, 0.2547, 0.3488], ["Ge", 0.5035, 0.754, 0.3487], ["Ge", 0.1264, 0.1236, 0.304], ["Ge", 0.3736, 0.3764, 0.304], ["Ge", 0.1264, 0.6236, 0.304], ["Ge", 0.3736, 0.8764, 0.304], ["Ge", 0.6264, 0.1236, 0.304], ["Ge", 0.8736, 0.3764, 0.304], ["Ge", 0.6264, 0.6236, 0.304], ["Ge", 0.8736, 0.8764, 0.304], ["Ge", 0.0014, 0.9986, 0.2596], ["Ge", 0.2486, 0.2514, 0.2596], ["Ge", 0.0014, 0.4986, 0.2596], ["Ge", 0.2486, 0.7514, 0.2596], ["Ge", 0.5014, 0.9986, 0.2596], ["Ge", 0.7486, 0.2514, 0.2596], ["Ge", 0.5014, 0.4986, 0.2596], ["Ge", 0.7486, 0.7514, 0.2596], ["Ge", 0.3736, 0.1236, 0.2162], ["Ge", 0.3736, 0.6236, 0.2162], ["Ge", 0.8736, 0.1236, 0.2162], ["Ge", 0.8736, 0.6236, 0.2162], ["Si", 0.1264, 0.3764, 0.2162], ["Si", 0.1264, 0.8764, 0.2162], ["Si", 0.6264, 0.3764, 0.2162], ["Si", 0.6264, 0.8764, 0.2162], ["Si", 0.2486, 0.9986, 0.1737], ["Si", 0.2486, 0.4986, 0.1737], ["Si", 0.7486, 0.9986, 0.1737], ["Si", 0.7486, 0.4986, 0.1737], ["Ge", 0.0014, 0.2514, 0.1737], ["Ge", 0.0014, 0.7514, 0.1737], ["Ge", 0.5014, 0.2514, 0.1737], ["Ge", 0.5014, 0.7514, 0.1737], ["Ge", 0.1264, 0.1236, 0.1303], ["Ge", 0.3736, 0.3764, 0.1303], ["Ge", 0.1264, 0.6236, 0.1303], ["Ge", 0.3736, 0.8764, 0.1303], ["Ge", 0.6264, 0.1236, 0.1303], ["Ge", 0.8736, 0.3764, 0.1303], ["Ge", 0.6264, 0.6236, 0.1303], ["Ge", 0.8736, 0.8764, 0.1303], ["Ge", 0.9989, 0.9999, 0.0849], ["Ge", 0.2427, 0.2563, 0.0871], ["Ge", 0.9956, 0.5085, 0.0865], ["Ge", 0.2474, 0.7507, 0.0843], ["Ge", 0.4984, 0.0015, 0.086], ["Ge", 0.7477, 0.2482, 0.0856], ["Ge", 0.4964, 0.5062, 0.0846], ["Ge", 0.7419, 0.7559, 0.0852], ["Ge", 0.3628, 0.1249, 0.0455], ["Ge", 0.3675, 0.6256, 0.0367], ["Ge", 0.8682, 0.1162, 0.0393], ["Ge", 0.8587, 0.6241, 0.0421], ["Si", 0.1281, 0.3918, 0.0451], ["Si", 0.1239, 0.8786, 0.0417], ["Si", 0.617, 0.3728, 0.045], ["Si", 0.6237, 0.8838, 0.0401], ["Si", 0.2628, 0.9887, 0.0018], ["Si", 0.27, 0.4709, 0.9968], ["Si", 0.7048, 0.0366, 0.9971], ["Si", 0.7606, 0.4667, 0.0047], ["Ge", 0.9812, 0.2798, 0.0098], ["Ge", 0.986, 0.7563, 0.0026], ["Ge", 0.4873, 0.2483, 0.0028], ["Ge", 0.4745, 0.7858, 0.9984], ["O", 0.5092, 0.1851, 0.7908], ["O", 0.1363, 0.3269, 0.5141], ["Si", 0.7826, 0.506, 0.7193], ["Si", 0.2212, 0.9187, 0.5683], ["Si", 0.5523, 0.5255, 0.5983], ["O", 0.6244, 0.6305, 0.4574], ["O", 0.8237, 0.2524, 0.5833], ["Si", 0.5346, 0.4788, 0.689], ["O", 0.7607, 0.437, 0.5335], ["Si", 0.9432, 0.6609, 0.6567], ["O", 0.4112, 0.9103, 0.8851], ["O", 0.514, 0.6062, 0.7115], ["O", 0.2483, 0.7488, 0.4845], ["Si", 0.1425, 0.7092, 0.5165], ["O", 0.1116, 0.6937, 0.756], ["O", 0.8676, 0.3781, 0.9916], ["O", 0.9145, 0.5153, 0.8381], ["O", 0.1394, 0.6156, 0.8743], ["Si", 0.0888, 0.2483, 0.6736], ["O", 0.8613, 0.585, 0.6886], ["Si", 0.0295, 0.8048, 0.7711], ["O", 0.3629, 0.8954, 0.9868], ["Si", 0.0977, 0.9731, 0.8075], ["O", 0.6245, 0.145, 0.4401], ["Si", 0.4364, 0.7755, 0.905], ["O", 0.916, 0.844, 0.9605], ["O", 0.8885, 0.6917, 0.8943], ["O", 0.7033, 0.2735, 0.9082], ["O", 0.0803, 0.6498, 0.6755], ["O", 0.4015, 0.6492, 0.7824], ["O", 0.4599, 0.9099, 0.6459], ["Ti", 0.4304, 0.3087, 0.8129], ["O", 0.5222, 0.4423, 0.8135], ["O", 0.0776, 0.132, 0.8871], ["O", 0.2803, 0.9799, 0.6913], ["O", 0.9063, 0.2719, 0.8506], ["O", 0.3348, 0.248, 0.553], ["O", 0.6224, 0.8674, 0.5507], ["Si", 0.4201, 0.2937, 0.912], ["O", 0.4919, 0.4461, 0.5628], ["Si", 0.9161, 0.8559, 0.5008], ["O", 0.1374, 0.5682, 0.5297], ["O", 0.5437, 0.6678, 0.5889], ["O", 0.011, 0.3101, 0.6367], ["Si", 0.6478, 0.931, 0.7355], ["O", 0.6158, 0.0706, 0.8539], ["O", 0.9617, 0.9698, 0.4747], ["Si", 0.219, 0.0309, 0.6491], ["O", 0.512, 0.9563, 0.7212], ["O", 0.6717, 0.4433, 0.6962], ["Ti", 0.7409, 0.2799, 0.5291], ["O", 0.1682, 0.9365, 0.6156], ["O", 0.7749, 0.7048, 0.8244], ["O", 0.2744, 0.3038, 0.916], ["O", 0.4916, 0.6872, 0.8691], ["Si", 0.9998, 0.3687, 0.7467], ["O", 0.6623, 0.8012, 0.7573], ["O", 0.9058, 0.8006, 0.6603], ["O", 0.2287, 0.0043, 0.8269], ["O", 0.1347, 0.1285, 0.4537], ["O", 0.464, 0.4396, 0.4776], ["Si", 0.1961, 0.745, 0.8822], ["O", 0.086, 0.3895, 0.8751], ["O", 0.0164, 0.1591, 0.5717], ["O", 0.5803, 0.2449, 0.5232], ["O", 0.7405, 0.5882, 0.7571], ["O", 0.3649, 0.7825, 0.7124], ["Si", 0.1347, 0.6046, 0.7183], ["O", 0.369, 0.3697, 0.9931], ["O", 0.3305, 0.0952, 0.6254], ["Si", 0.8245, 0.6125, 0.8592], ["O", 0.0894, 0.9338, 0.7577], ["O", 0.0395, 0.6656, 0.9597], ["Ti", 0.2906, 0.3861, 0.7241], ["Si", 0.9639, 0.2848, 0.5896], ["O", 0.2807, 0.5716, 0.7179], ["Si", 0.9798, 0.7575, 0.9257], ["Si", 0.4056, 0.9083, 0.6924], ["Ti", 0.8781, 0.0542, 0.5726], ["O", 0.2127, 0.0629, 0.9619], ["O", 0.9833, 0.4116, 0.5635], ["O", 0.2988, 0.3307, 0.7751], ["Si", 0.7933, 0.8891, 0.6518], ["O", 0.6969, 0.8112, 0.6259], ["O", 0.2217, 0.5071, 0.951], ["Ti", 0.1586, 0.1862, 0.9308], ["O", 0.9318, 0.6011, 0.6122], ["Si", 0.9588, 0.1389, 0.859], ["Ti", 0.4411, 0.5747, 0.8319], ["Ti", 0.7056, 0.1118, 0.8992], ["Ti", 0.4495, 0.3391, 0.5224], ["O", 0.0106, 0.7468, 0.4996], ["Si", 0.6546, 0.7589, 0.5812], ["O", 0.0235, 0.2533, 0.7185], ["O", 0.9735, 0.4702, 0.4825], ["O", 0.8079, 0.2623, 0.4788], ["O", 0.3289, 0.2333, 0.4775], ["O", 0.4285, 0.2444, 0.8645], ["Ti", 0.2232, 0.1876, 0.5213], ["O", 0.096, 0.468, 0.7287], ["O", 0.664, 0.0222, 0.7742], ["O", 0.1305, 0.6061, 0.4383], ["O", 0.7489, 0.085, 0.5371], ["O", 0.4506, 0.9593, 0.8088], ["O", 0.4905, 0.4902, 0.642], ["Ti", 0.8164, 0.5397, 0.5748], ["O", 0.6177, 0.143, 0.0084], ["O", 0.5201, 0.7682, 0.9453], ["Si", 0.3437, 0.9194, 0.8399], ["O", 0.0886, 0.8256, 0.901], ["O", 0.4455, 0.3854, 0.7116], ["O", 0.8946, 0.7733, 0.7582], ["O", 0.8642, 0.4042, 0.7398], ["O", 0.3239, 0.4857, 0.8531], ["O", 0.5365, 0.0677, 0.5859], ["O", 0.0363, 0.3608, 0.7943], ["O", 0.0409, 0.8397, 0.8203], ["O", 0.7922, 0.8084, 0.4807], ["O", 0.4929, 0.4208, 0.912], ["O", 0.6941, 0.5021, 0.9616], ["O", 0.7367, 0.9368, 0.6957], ["Ti", 0.5964, 0.0193, 0.5358], ["O", 0.2182, 0.3105, 0.6812], ["O", 0.3658, 0.9149, 0.5729], ["Si", 0.9838, 0.3896, 0.84], ["O", 0.8508, 0.0694, 0.8807], ["O", 0.3026, 0.728, 0.9162], ["Si", 0.5606, 0.0579, 0.8078], ["O", 0.2702, 0.7912, 0.8407], ["O", 0.0031, 0.078, 0.8159], ["O", 0.7606, 0.6822, 0.5591], ["O", 0.1695, 0.7894, 0.5567], ["O", 0.6942, 0.501, 0.6077], ["Si", 0.7684, 0.7189, 0.7749], ["Si", 0.3974, 0.6587, 0.7332], ["O", 0.4774, 0.2092, 0.9471], ["O", 0.1955, 0.028, 0.5368], ["O", 0.8357, 0.0032, 0.6239], ["O", 0.7155, 0.5326, 0.8764], ["Si", 0.4278, 0.9995, 0.6075], ["O", 0.908, 0.9122, 0.5476], ["O", 0.7061, 0.0233, 0.9469], ["Ti", 0.2058, 0.48, 0.8952], ["Ti", 0.6555, 0.4285, 0.9137], ["Si", 0.0624, 0.4463, 0.5211], ["O", 0.1081, 0.1119, 0.6618], ["O", 0.5077, 0.9978, 0.4888], ["O", 0.0492, 0.2551, 0.9603]]}, "definitions": "The barrier for holes is the channel's valence edge less the insulator's, and that for electrons is the insulator's conduction edge less the channel's. By our own rule, the glass's valence edge passes over one filled level for every 20 anions, which in oxides usually puts it 0.2 to 0.7 eV under the highest, and with nitrogen can put it further. Its conduction edge passes over up to as many empty levels that are spread over fewer than ten atoms.", "run_times": ["r²SCAN and HSE06 on the channel's crystal in our DFT code (8 atoms): 227 s on 16 vCPUs (AMD EPYC).", "melt, quench and vibrations of the glass with PET-MAD, 6 runs (111 atoms): 951 to 2,157 s each on 4 vCPUs (AMD EPYC, Intel Xeon).", "r²SCAN relaxation of the glass in our DFT code, 6 runs (111 atoms): 108 to 285 s each on 16 vCPUs (AMD EPYC).", "levels of the glass in our DFT code, once with HSE06 and twice with dielectric-dependent PBE0, 6 runs (111 atoms): 272 to 908 s each on 16 vCPUs (AMD EPYC, Intel Xeon).", "melt and quench of the insulator on the channel with PET-MAD, 10 runs (236 atoms): 783 to 1,520 s each on 16 vCPUs (AMD EPYC, Intel Xeon).", "r²SCAN relaxation of the stack in our DFT code, 10 runs (236 atoms): 188 to 574 s each on 16 vCPUs (AMD EPYC, Intel Xeon)."]}